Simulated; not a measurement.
{"material": "amorphous Hf₀.₉Ta₀.₁O₁.₄₉N₀.₃₇ on GaN", "family": "amorphous insulators on GaN and silicon carbide", "design": {"channel": "GaN", "host": "Hf", "guest": "Ta", "share": 0.1, "nitrogen": 0.2}, "what": "one periodic stack of amorphous Hf₀.₉Ta₀.₁O₁.₄₉N₀.₃₇ and GaN(0001), with two interfaces", "formula": "Ga120Hf34Ta4H18N136O63", "method": "Quenched from the melt with the learned potential PET-MAD, and partly relaxed in r²SCAN with the channel's inner planes held. The barriers use this stack's line-up, HSE06 edges for the channel, and dielectric-dependent PBE0 edges for the vibrating glass. The channel is two mirrored halves, whose backs are capped with hydrogen and face each other across a gap.", "check_against_measurements": {"summary": "Barriers for holes were compared with 18 photoemission values from three groups, mostly of simple oxides on GaN. A change of insulator within one group's values was 0.63 eV off, against 1.03 eV for predicting no change, but among the metal oxides alone it was hardly better than predicting no change. Barriers for electrons failed the same check (1.6 eV off, no better than no change), and oxynitrides, the interface's own dipole and the other properties are unchecked.", "properties": {"barrier for holes": {"bar": "missed, with an error in a change of 0.63 eV, where 0.5 was allowed and predicting no change gives 1.03", "least_change_taken_as_resolved": "0.65 eV"}}, "failed": {"barrier for electrons": "an error in a change of 1.63 eV, against a bar of 0.50 and 1.60 for predicting no change"}}, "known_limit": "Against 12 measured cases on GaN and SiC, ten of this method's conduction edges were within about 0.8 eV, as often high as low. MgO's was about 3 eV too low, and that of an oxide of Al and Ti 1.5 eV too high. So a change in the barrier for electrons between insulators was no better than predicting none.", "caveats": ["By our own rule, a cell is partly crystallised if its cations' strongest Bragg peak is over half a perfect crystal's. Glassy ones have 0.15 to 0.4 of it, and some lie between.", "The hybrid's gaps of these glasses can miss those of real films by about 2 eV either way. Silica's is 9.9 eV against a measured 8.9 (Afanas'ev and Stesmans, 2000), and MgO's barriers on GaN are 2.3 eV for holes and 0.1 for electrons, against a measured 1.2 and 2.8 (Supardan and colleagues, 2019)."], "against_photoemission": "This very pair wasn't compared. In the check's HfO₂ on GaN, the barrier for holes is 0.31 eV above the median of 2 series of measurements (whose values span 1.3 eV). Nitrogen moves the valence edge, and this design may miss by another amount.", "quench_ps": 13.8, "partly_crystallised": false, "strongest_bragg_peak_of_the_cations": 0.265, "barriers_ev": {"electrons": 0.939, "holes": 0.478}, "r2scan_gap_at_one_k_point_ev": 2.37, "largest_force_left_ev_angstrom": 0.06, "structure_from_learned_potential": {"lattice_angstrom": [[9.567, 5.524, 0.0], [-9.567, 5.524, 0.0], [0.0, 0.0, 44.552]], "sites_fractional": [["Ga", 0.0084, 0.4996, 0.6327], ["Ga", 0.1701, 0.8326, 0.6264], ["Ga", 0.0043, 0.9995, 0.6292], ["Ga", 0.1691, 0.3321, 0.632], ["Ga", 0.3387, 0.6713, 0.6277], ["Ga", 0.3401, 0.1669, 0.6308], ["Ga", 0.5021, 0.4976, 0.6341], ["Ga", 0.6745, 0.8327, 0.6295], ["Ga", 0.5038, 0.0024, 0.6258], ["Ga", 0.6732, 0.3386, 0.6276], ["Ga", 0.8373, 0.6657, 0.6304], ["Ga", 0.8384, 0.1666, 0.6303], ["N", 0.1689, 0.6644, 0.6144], ["N", 0.3361, 0.0017, 0.6137], ["N", 0.1719, 0.1671, 0.6163], ["N", 0.337, 0.5006, 0.6171], ["N", 0.5077, 0.8356, 0.615], ["N", 0.5042, 0.3359, 0.6155], ["N", 0.6682, 0.6603, 0.616], ["N", 0.8386, 0.0005, 0.615], ["N", 0.673, 0.1697, 0.6153], ["N", 0.8434, 0.5033, 0.6159], ["N", 0.0004, 0.8321, 0.6152], ["N", 0.0047, 0.3337, 0.6159], ["Ga", 0.1661, 0.6651, 0.571], ["Ga", 0.3334, 0.0012, 0.5705], ["Ga", 0.1676, 0.1672, 0.5721], ["Ga", 0.3341, 0.4991, 0.5725], ["Ga", 0.5013, 0.8331, 0.571], ["Ga", 0.5001, 0.3343, 0.5718], ["Ga", 0.6662, 0.6645, 0.5722], ["Ga", 0.834, 0.0002, 0.5715], ["Ga", 0.6686, 0.1677, 0.5711], ["Ga", 0.8358, 0.5013, 0.5718], ["Ga", 0.999, 0.833, 0.5712], ["Ga", 0.0011, 0.3338, 0.5722], ["N", 0.0, 0.5, 0.5571], ["N", 0.1667, 0.8333, 0.5571], ["N", 0.0, 0.0, 0.5571], ["N", 0.1667, 0.3333, 0.5571], ["N", 0.3333, 0.6667, 0.5571], ["N", 0.3333, 0.1667, 0.5571], ["N", 0.5, 0.5, 0.5571], ["N", 0.6667, 0.8333, 0.5571], ["N", 0.5, 0.0, 0.5571], ["N", 0.6667, 0.3333, 0.5571], ["N", 0.8333, 0.6667, 0.5571], ["N", 0.8333, 0.1667, 0.5571], ["Ga", 0.0, 0.5, 0.5132], ["Ga", 0.1667, 0.8333, 0.5132], ["Ga", 0.0, 0.0, 0.5132], ["Ga", 0.1667, 0.3333, 0.5132], ["Ga", 0.3333, 0.6667, 0.5132], ["Ga", 0.3333, 0.1667, 0.5132], ["Ga", 0.5, 0.5, 0.5132], ["Ga", 0.6667, 0.8333, 0.5132], ["Ga", 0.5, 0.0, 0.5132], ["Ga", 0.6667, 0.3333, 0.5132], ["Ga", 0.8333, 0.6667, 0.5132], ["Ga", 0.8333, 0.1667, 0.5132], ["N", 0.1667, 0.6667, 0.4988], ["N", 0.3333, 1.0, 0.4988], ["N", 0.1667, 0.1667, 0.4988], ["N", 0.3333, 0.5, 0.4988], ["N", 0.5, 0.8333, 0.4988], ["N", 0.5, 0.3333, 0.4988], ["N", 0.6667, 0.6667, 0.4988], ["N", 0.8333, 1.0, 0.4988], ["N", 0.6667, 0.1667, 0.4988], ["N", 0.8333, 0.5, 0.4988], ["N", 0.0, 0.8333, 0.4988], ["N", 1.0, 0.3333, 0.4988], ["Ga", 0.1667, 0.6667, 0.4549], ["Ga", 0.3333, 1.0, 0.4549], ["Ga", 0.1667, 0.1667, 0.4549], ["Ga", 0.3333, 0.5, 0.4549], ["Ga", 0.5, 0.8333, 0.4549], ["Ga", 0.5, 0.3333, 0.4549], ["Ga", 0.6667, 0.6667, 0.4549], ["Ga", 0.8333, 1.0, 0.4549], ["Ga", 0.6667, 0.1667, 0.4549], ["Ga", 0.8333, 0.5, 0.4549], ["Ga", 0.0, 0.8333, 0.4549], ["Ga", 1.0, 0.3333, 0.4549], ["N", 0.0, 0.5, 0.4405], ["N", 0.1667, 0.8333, 0.4405], ["N", 0.0, 0.0, 0.4405], ["N", 0.1667, 0.3333, 0.4405], ["N", 0.3333, 0.6667, 0.4405], ["N", 0.3333, 0.1667, 0.4405], ["N", 0.5, 0.5, 0.4405], ["N", 0.6667, 0.8333, 0.4405], ["N", 0.5, 0.0, 0.4405], ["N", 0.6667, 0.3333, 0.4405], ["N", 0.8333, 0.6667, 0.4405], ["N", 0.8333, 0.1667, 0.4405], ["Ga", 0.0, 0.5, 0.3966], ["Ga", 0.1667, 0.8333, 0.3966], ["Ga", 0.0, 0.0, 0.3966], ["Ga", 0.1667, 0.3333, 0.3966], ["Ga", 0.3333, 0.6667, 0.3966], ["Ga", 0.3333, 0.1667, 0.3966], ["Ga", 0.5, 0.5, 0.3966], ["Ga", 0.6667, 0.8333, 0.3966], ["Ga", 0.5, 0.0, 0.3966], ["Ga", 0.6667, 0.3333, 0.3966], ["Ga", 0.8333, 0.6667, 0.3966], ["Ga", 0.8333, 0.1667, 0.3966], ["N", 0.1667, 0.6667, 0.3822], ["N", 0.3333, 1.0, 0.3822], ["N", 0.1667, 0.1667, 0.3822], ["N", 0.3333, 0.5, 0.3822], ["N", 0.5, 0.8333, 0.3822], ["N", 0.5, 0.3333, 0.3822], ["N", 0.6667, 0.6667, 0.3822], ["N", 0.8333, 1.0, 0.3822], ["N", 0.6667, 0.1667, 0.3822], ["N", 0.8333, 0.5, 0.3822], ["N", 0.0, 0.8333, 0.3822], ["N", 1.0, 0.3333, 0.3822], ["H", 0.3333, 1.0, 0.3593], ["H", 0.1667, 0.1667, 0.3593], ["H", 0.3333, 0.5, 0.3593], ["H", 0.5, 0.8333, 0.3593], ["H", 0.6667, 0.6667, 0.3593], ["H", 0.6667, 0.1667, 0.3593], ["H", 0.8333, 0.5, 0.3593], ["H", 0.0, 0.8333, 0.3593], ["H", 1.0, 0.3333, 0.3593], ["Ga", 0.9949, 0.4987, 0.0033], ["Ga", 0.1654, 0.838, 0.0036], ["Ga", 0.9933, 0.0004, 0.9977], ["Ga", 0.1622, 0.3334, 0.0005], ["Ga", 0.3281, 0.6707, 0.9991], ["Ga", 0.3314, 0.1702, 0.0007], ["Ga", 0.5015, 0.504, 0.0005], ["Ga", 0.659, 0.8353, 0.9962], ["Ga", 0.498, 0.002, 0.999], ["Ga", 0.67, 0.3377, 0.001], ["Ga", 0.8291, 0.6716, 0.9991], ["Ga", 0.8322, 0.1712, 0.001], ["N", 0.163, 0.6682, 0.0152], ["N", 0.334, 0.0051, 0.0148], ["N", 0.1616, 0.1655, 0.0144], ["N", 0.3318, 0.5033, 0.0129], ["N", 0.4956, 0.8342, 0.0141], ["N", 0.5003, 0.3353, 0.0141], ["N", 0.6636, 0.6721, 0.014], ["N", 0.8278, 0.0005, 0.0131], ["N", 0.6643, 0.1684, 0.0142], ["N", 0.8314, 0.507, 0.0154], ["N", 0.9954, 0.8362, 0.0143], ["N", 0.9991, 0.3346, 0.016], ["Ga", 0.1671, 0.6668, 0.0589], ["Ga", 0.3346, 0.0013, 0.0585], ["Ga", 0.1654, 0.1657, 0.058], ["Ga", 0.3333, 0.5008, 0.0577], ["Ga", 0.5002, 0.8334, 0.0576], ["Ga", 0.5001, 0.3335, 0.0582], ["Ga", 0.6666, 0.6682, 0.0578], ["Ga", 0.8323, 0.9992, 0.0573], ["Ga", 0.6662, 0.1665, 0.0582], ["Ga", 0.8329, 0.5015, 0.0588], ["Ga", 0.9984, 0.8337, 0.0582], ["Ga", 0.0001, 0.3329, 0.0592], ["N", 0.0, 0.5, 0.0727], ["N", 0.1667, 0.8333, 0.0727], ["N", 0.0, 0.0, 0.0727], ["N", 0.1667, 0.3333, 0.0727], ["N", 0.3333, 0.6667, 0.0727], ["N", 0.3333, 0.1667, 0.0727], ["N", 0.5, 0.5, 0.0727], ["N", 0.6667, 0.8333, 0.0727], ["N", 0.5, 0.0, 0.0727], ["N", 0.6667, 0.3333, 0.0727], ["N", 0.8333, 0.6667, 0.0727], ["N", 0.8333, 0.1667, 0.0727], ["Ga", 0.0, 0.5, 0.1166], ["Ga", 0.1667, 0.8333, 0.1166], ["Ga", 0.0, 0.0, 0.1166], ["Ga", 0.1667, 0.3333, 0.1166], ["Ga", 0.3333, 0.6667, 0.1166], ["Ga", 0.3333, 0.1667, 0.1166], ["Ga", 0.5, 0.5, 0.1166], ["Ga", 0.6667, 0.8333, 0.1166], ["Ga", 0.5, 0.0, 0.1166], ["Ga", 0.6667, 0.3333, 0.1166], ["Ga", 0.8333, 0.6667, 0.1166], ["Ga", 0.8333, 0.1667, 0.1166], ["N", 0.1667, 0.6667, 0.131], ["N", 0.3333, 1.0, 0.131], ["N", 0.1667, 0.1667, 0.131], ["N", 0.3333, 0.5, 0.131], ["N", 0.5, 0.8333, 0.131], ["N", 0.5, 0.3333, 0.131], ["N", 0.6667, 0.6667, 0.131], ["N", 0.8333, 1.0, 0.131], ["N", 0.6667, 0.1667, 0.131], ["N", 0.8333, 0.5, 0.131], ["N", 0.0, 0.8333, 0.131], ["N", 1.0, 0.3333, 0.131], ["Ga", 0.1667, 0.6667, 0.1749], ["Ga", 0.3333, 1.0, 0.1749], ["Ga", 0.1667, 0.1667, 0.1749], ["Ga", 0.3333, 0.5, 0.1749], ["Ga", 0.5, 0.8333, 0.1749], ["Ga", 0.5, 0.3333, 0.1749], ["Ga", 0.6667, 0.6667, 0.1749], ["Ga", 0.8333, 1.0, 0.1749], ["Ga", 0.6667, 0.1667, 0.1749], ["Ga", 0.8333, 0.5, 0.1749], ["Ga", 0.0, 0.8333, 0.1749], ["Ga", 1.0, 0.3333, 0.1749], ["N", 0.0, 0.5, 0.1893], ["N", 0.1667, 0.8333, 0.1893], ["N", 0.0, 0.0, 0.1893], ["N", 0.1667, 0.3333, 0.1893], ["N", 0.3333, 0.6667, 0.1893], ["N", 0.3333, 0.1667, 0.1893], ["N", 0.5, 0.5, 0.1893], ["N", 0.6667, 0.8333, 0.1893], ["N", 0.5, 0.0, 0.1893], ["N", 0.6667, 0.3333, 0.1893], ["N", 0.8333, 0.6667, 0.1893], ["N", 0.8333, 0.1667, 0.1893], ["Ga", 0.0, 0.5, 0.2332], ["Ga", 0.1667, 0.8333, 0.2332], ["Ga", 0.0, 0.0, 0.2332], ["Ga", 0.1667, 0.3333, 0.2332], ["Ga", 0.3333, 0.6667, 0.2332], ["Ga", 0.3333, 0.1667, 0.2332], ["Ga", 0.5, 0.5, 0.2332], ["Ga", 0.6667, 0.8333, 0.2332], ["Ga", 0.5, 0.0, 0.2332], ["Ga", 0.6667, 0.3333, 0.2332], ["Ga", 0.8333, 0.6667, 0.2332], ["Ga", 0.8333, 0.1667, 0.2332], ["N", 0.1667, 0.6667, 0.2475], ["N", 0.3333, 1.0, 0.2475], ["N", 0.1667, 0.1667, 0.2475], ["N", 0.3333, 0.5, 0.2475], ["N", 0.5, 0.8333, 0.2475], ["N", 0.5, 0.3333, 0.2475], ["N", 0.6667, 0.6667, 0.2475], ["N", 0.8333, 1.0, 0.2475], ["N", 0.6667, 0.1667, 0.2475], ["N", 0.8333, 0.5, 0.2475], ["N", 0.0, 0.8333, 0.2475], ["N", 1.0, 0.3333, 0.2475], ["H", 0.3333, 1.0, 0.2704], ["H", 0.1667, 0.1667, 0.2704], ["H", 0.3333, 0.5, 0.2704], ["H", 0.5, 0.8333, 0.2704], ["H", 0.6667, 0.6667, 0.2704], ["H", 0.6667, 0.1667, 0.2704], ["H", 0.8333, 0.5, 0.2704], ["H", 0.0, 0.8333, 0.2704], ["H", 1.0, 0.3333, 0.2704], ["Hf", 0.7041, 0.8677, 0.8052], ["O", 0.6919, 0.3345, 0.9056], ["O", 0.508, 0.4822, 0.9585], ["N", 0.4933, 0.4931, 0.6779], ["Hf", 0.1493, 0.6965, 0.7538], ["Hf", 0.3706, 0.0602, 0.7559], ["O", 0.9085, 0.5434, 0.9145], ["O", 0.4943, 0.9917, 0.9581], ["Hf", 0.5042, 0.8403, 0.7492], ["N", 0.3738, 0.1903, 0.6728], ["N", 0.6395, 0.8306, 0.9537], ["O", 0.4839, 0.7396, 0.7878], ["O", 0.1665, 0.1903, 0.7252], ["N", 0.1907, 0.3288, 0.7948], ["Hf", 0.1588, 0.4958, 0.8762], ["O", 0.9046, 0.3084, 0.7922], ["O", 0.2701, 0.0828, 0.7905], ["O", 0.5642, 0.738, 0.725], ["N", 0.1775, 0.8374, 0.6685], ["Hf", 0.5701, 0.318, 0.8699], ["O", 0.8578, 0.211, 0.96], ["O", 0.2253, 0.6854, 0.902], ["O", 0.7981, 0.5077, 0.7851], ["O", 0.7533, 0.4643, 0.8489], ["O", 0.3097, 0.4566, 0.7261], ["O", 0.6879, 0.6875, 0.7835], ["N", 0.8965, 0.0073, 0.8959], ["Hf", 0.657, 0.6718, 0.6982], ["N", 0.4501, 0.25, 0.7293], ["Hf", 0.7733, 0.1946, 0.76], ["Hf", 0.7148, 0.0264, 0.8728], ["O", 0.5106, 0.3956, 0.7904], ["O", 0.3404, 0.862, 0.773], ["N", 0.7268, 0.6529, 0.8983], ["Ta", 0.8417, 0.3446, 0.9297], ["O", 0.7075, 0.554, 0.7307], ["O", 0.6992, 0.8158, 0.6689], ["Hf", 0.7888, 0.8292, 0.9284], ["O", 0.0384, 0.8819, 0.8587], ["N", 0.3361, 0.6162, 0.85], ["O", 0.4171, 0.1825, 0.8418], ["O", 0.8042, 0.6761, 0.9573], ["O", 0.9383, 0.1968, 0.7357], ["Ta", 0.3322, 0.8635, 0.6904], ["Hf", 0.2042, 0.5233, 0.6961], ["Hf", 0.6255, 0.374, 0.7562], ["O", 0.121, 0.1104, 0.8294], ["N", 0.1719, 0.3251, 0.6757], ["Hf", 0.1424, 0.3333, 0.7517], ["O", 0.6924, 0.3514, 0.6699], ["O", 0.0567, 0.7942, 0.7758], ["O", 0.9807, 0.6592, 0.7263], ["N", 0.981, 0.993, 0.9539], ["O", 0.8524, 0.1529, 0.6709], ["O", 0.4859, 0.3627, 0.9071], ["Hf", 0.3408, 0.7399, 0.8172], ["O", 0.0161, 0.9929, 0.6727], ["Hf", 0.3373, 0.2876, 0.8157], ["Hf", 0.9958, 0.1468, 0.6947], ["Hf", 0.5478, 0.1918, 0.6951], ["N", 0.2952, 0.89, 0.8365], ["Hf", 0.1655, 0.0058, 0.9371], ["O", 0.3052, 0.7251, 0.723], ["O", 0.1291, 0.2896, 0.8631], ["O", 0.8998, 0.6877, 0.8263], ["O", 0.9954, 0.3964, 0.8444], ["O", 0.4874, 0.0045, 0.723], ["O", 0.6612, 0.7283, 0.8392], ["O", 0.9097, 0.91, 0.7924], ["N", 0.0206, 0.4942, 0.6758], ["Hf", 0.0183, 0.2462, 0.8231], ["Hf", 0.6663, 0.5579, 0.8186], ["O", 0.3343, 0.7003, 0.67], ["Hf", 0.8568, 0.722, 0.7602], ["Hf", 0.0735, 0.9149, 0.8127], ["Hf", 0.9456, 0.5192, 0.819], ["O", 0.1616, 0.3218, 0.9591], ["O", 0.8345, 0.056, 0.834], ["Hf", 0.8585, 0.484, 0.6983], ["O", 0.0643, 0.6351, 0.859], ["N", 0.5689, 0.1627, 0.7797], ["Hf", 0.0875, 0.0814, 0.8744], ["O", 0.4902, 0.0077, 0.6681], ["O", 0.7894, 0.1664, 0.9069], ["O", 0.8559, 0.6634, 0.6747], ["O", 0.3147, 0.1701, 0.9586], ["O", 0.0662, 0.7976, 0.9089], ["N", 0.4904, 0.4473, 0.8472], ["O", 0.8754, 0.8361, 0.7242], ["Hf", 0.4733, 0.8406, 0.9332], ["O", 0.6326, 0.1598, 0.8566], ["O", 0.5596, 0.9196, 0.8295], ["Hf", 0.6734, 0.4962, 0.9315], ["Hf", 0.5009, 0.6161, 0.8714], ["Ta", 0.3455, 0.3172, 0.6978], ["Hf", 0.977, 0.1687, 0.9305], ["Hf", 0.3325, 0.3652, 0.9331], ["O", 0.3051, 0.6908, 0.9574], ["Hf", 0.0281, 0.8396, 0.6967], ["O", 0.5951, 0.8344, 0.8929], ["O", 0.2158, 0.906, 0.7238], ["O", 0.7136, 0.3661, 0.96], ["Ta", 0.2423, 0.8618, 0.8786], ["O", 0.6928, 0.984, 0.7674], ["O", 0.1654, 0.1894, 0.9137], ["Hf", 0.9071, 0.6745, 0.8755], ["O", 0.0999, 0.4931, 0.7382], ["O", 0.0264, 0.38, 0.9129], ["N", 0.7386, 0.3098, 0.7275], ["O", 0.1622, 0.8451, 0.9614], ["Hf", 0.4962, 0.0674, 0.8231], ["O", 0.3411, 0.5079, 0.9037], ["O", 0.1358, 0.6159, 0.7968], ["Hf", 0.106, 0.6653, 0.9377], ["O", 0.4142, 0.9345, 0.897], ["O", 0.9921, 0.494, 0.962], ["O", 0.2414, 0.0353, 0.8927]]}, "structure_after_r2scan": {"lattice_angstrom": [[9.567, 5.524, 0.0], [-9.567, 5.524, 0.0], [0.0, 0.0, 44.552]], "sites_fractional": [["Ga", 0.0068, 0.4977, 0.6327], ["Ga", 0.169, 0.8311, 0.6265], ["Ga", 0.003, 0.9974, 0.6292], ["Ga", 0.1669, 0.3298, 0.6321], ["Ga", 0.337, 0.6692, 0.6276], ["Ga", 0.3391, 0.1661, 0.6308], ["Ga", 0.5004, 0.496, 0.634], ["Ga", 0.6734, 0.831, 0.6295], ["Ga", 0.5024, 0.0007, 0.6259], ["Ga", 0.6717, 0.3369, 0.6277], ["Ga", 0.8359, 0.6638, 0.6305], ["Ga", 0.8372, 0.1647, 0.6301], ["N", 0.1679, 0.663, 0.6143], ["N", 0.3353, 0.0005, 0.6137], ["N", 0.1704, 0.1653, 0.6162], ["N", 0.3354, 0.4988, 0.6171], ["N", 0.5065, 0.8341, 0.6151], ["N", 0.5035, 0.3349, 0.6154], ["N", 0.6673, 0.659, 0.616], ["N", 0.8376, 0.9985, 0.6149], ["N", 0.6715, 0.1681, 0.6153], ["N", 0.8418, 0.5017, 0.6159], ["N", 0.9993, 0.8304, 0.6152], ["N", 0.0033, 0.332, 0.6158], ["Ga", 0.1659, 0.665, 0.5711], ["Ga", 0.3333, 0.0011, 0.5706], ["Ga", 0.1674, 0.1671, 0.5722], ["Ga", 0.3338, 0.4988, 0.5725], ["Ga", 0.5012, 0.833, 0.5711], ["Ga", 0.5001, 0.3343, 0.5719], ["Ga", 0.6662, 0.6643, 0.5722], ["Ga", 0.834, 0.0, 0.5715], ["Ga", 0.6683, 0.1675, 0.5712], ["Ga", 0.8356, 0.5011, 0.5719], ["Ga", 0.9989, 0.8329, 0.5713], ["Ga", 0.0011, 0.3338, 0.5723], ["N", 0.0, 0.5, 0.5571], ["N", 0.1667, 0.8333, 0.5571], ["N", 0.0, 0.0, 0.5571], ["N", 0.1667, 0.3333, 0.5571], ["N", 0.3333, 0.6667, 0.5571], ["N", 0.3333, 0.1667, 0.5571], ["N", 0.5, 0.5, 0.5571], ["N", 0.6667, 0.8333, 0.5571], ["N", 0.5, 0.0, 0.5571], ["N", 0.6667, 0.3333, 0.5571], ["N", 0.8333, 0.6667, 0.5571], ["N", 0.8333, 0.1667, 0.5571], ["Ga", 0.0, 0.5, 0.5132], ["Ga", 0.1667, 0.8333, 0.5132], ["Ga", 0.0, 0.0, 0.5132], ["Ga", 0.1667, 0.3333, 0.5132], ["Ga", 0.3333, 0.6667, 0.5132], ["Ga", 0.3333, 0.1667, 0.5132], ["Ga", 0.5, 0.5, 0.5132], ["Ga", 0.6667, 0.8333, 0.5132], ["Ga", 0.5, 0.0, 0.5132], ["Ga", 0.6667, 0.3333, 0.5132], ["Ga", 0.8333, 0.6667, 0.5132], ["Ga", 0.8333, 0.1667, 0.5132], ["N", 0.1667, 0.6667, 0.4988], ["N", 0.3333, 1.0, 0.4988], ["N", 0.1667, 0.1667, 0.4988], ["N", 0.3333, 0.5, 0.4988], ["N", 0.5, 0.8333, 0.4988], ["N", 0.5, 0.3333, 0.4988], ["N", 0.6667, 0.6667, 0.4988], ["N", 0.8333, 1.0, 0.4988], ["N", 0.6667, 0.1667, 0.4988], ["N", 0.8333, 0.5, 0.4988], ["N", 0.0, 0.8333, 0.4988], ["N", 1.0, 0.3333, 0.4988], ["Ga", 0.1667, 0.6667, 0.4549], ["Ga", 0.3333, 1.0, 0.4549], ["Ga", 0.1667, 0.1667, 0.4549], ["Ga", 0.3333, 0.5, 0.4549], ["Ga", 0.5, 0.8333, 0.4549], ["Ga", 0.5, 0.3333, 0.4549], ["Ga", 0.6667, 0.6667, 0.4549], ["Ga", 0.8333, 1.0, 0.4549], ["Ga", 0.6667, 0.1667, 0.4549], ["Ga", 0.8333, 0.5, 0.4549], ["Ga", 0.0, 0.8333, 0.4549], ["Ga", 1.0, 0.3333, 0.4549], ["N", 0.0, 0.5, 0.4405], ["N", 0.1667, 0.8333, 0.4405], ["N", 0.0, 0.0, 0.4405], ["N", 0.1667, 0.3333, 0.4405], ["N", 0.3333, 0.6667, 0.4405], ["N", 0.3333, 0.1667, 0.4405], ["N", 0.5, 0.5, 0.4405], ["N", 0.6667, 0.8333, 0.4405], ["N", 0.5, 0.0, 0.4405], ["N", 0.6667, 0.3333, 0.4405], ["N", 0.8333, 0.6667, 0.4405], ["N", 0.8333, 0.1667, 0.4405], ["Ga", 0.0, 0.5, 0.3966], ["Ga", 0.1667, 0.8333, 0.3966], ["Ga", 0.0, 0.0, 0.3966], ["Ga", 0.1667, 0.3333, 0.3966], ["Ga", 0.3333, 0.6667, 0.3966], ["Ga", 0.3333, 0.1667, 0.3966], ["Ga", 0.5, 0.5, 0.3966], ["Ga", 0.6667, 0.8333, 0.3966], ["Ga", 0.5, 0.0, 0.3966], ["Ga", 0.6667, 0.3333, 0.3966], ["Ga", 0.8333, 0.6667, 0.3966], ["Ga", 0.8333, 0.1667, 0.3966], ["N", 0.1667, 0.6667, 0.3822], ["N", 0.3333, 1.0, 0.3822], ["N", 0.1667, 0.1667, 0.3822], ["N", 0.3333, 0.5, 0.3822], ["N", 0.5, 0.8333, 0.3822], ["N", 0.5, 0.3333, 0.3822], ["N", 0.6667, 0.6667, 0.3822], ["N", 0.8333, 1.0, 0.3822], ["N", 0.6667, 0.1667, 0.3822], ["N", 0.8333, 0.5, 0.3822], ["N", 0.0, 0.8333, 0.3822], ["N", 1.0, 0.3333, 0.3822], ["H", 0.3333, 1.0, 0.3593], ["H", 0.1667, 0.1667, 0.3593], ["H", 0.3333, 0.5, 0.3593], ["H", 0.5, 0.8333, 0.3593], ["H", 0.6667, 0.6667, 0.3593], ["H", 0.6667, 0.1667, 0.3593], ["H", 0.8333, 0.5, 0.3593], ["H", 0.0, 0.8333, 0.3593], ["H", 1.0, 0.3333, 0.3593], ["Ga", 0.9937, 0.4968, 0.0033], ["Ga", 0.1642, 0.8361, 0.0035], ["Ga", 0.9921, 0.9984, 0.9975], ["Ga", 0.161, 0.3316, 0.0003], ["Ga", 0.3273, 0.6694, 0.9991], ["Ga", 0.3299, 0.168, 0.0004], ["Ga", 0.4998, 0.5019, 0.0003], ["Ga", 0.6583, 0.8331, 0.9963], ["Ga", 0.4975, 0.0005, 0.999], ["Ga", 0.6685, 0.3358, 0.0011], ["Ga", 0.8278, 0.6694, 0.9993], ["Ga", 0.8313, 0.1695, 0.0011], ["N", 0.162, 0.6667, 0.0152], ["N", 0.3331, 0.0033, 0.0146], ["N", 0.1608, 0.1641, 0.0143], ["N", 0.3306, 0.5018, 0.0129], ["N", 0.495, 0.8328, 0.0141], ["N", 0.4988, 0.3335, 0.0141], ["N", 0.6624, 0.6697, 0.014], ["N", 0.8271, 0.9991, 0.0131], ["N", 0.6636, 0.1671, 0.0143], ["N", 0.8303, 0.5051, 0.0154], ["N", 0.9944, 0.8344, 0.0143], ["N", 0.9982, 0.3331, 0.016], ["Ga", 0.1669, 0.6667, 0.0588], ["Ga", 0.3345, 0.0012, 0.0584], ["Ga", 0.1652, 0.1656, 0.0579], ["Ga", 0.3331, 0.5006, 0.0576], ["Ga", 0.5001, 0.8333, 0.0576], ["Ga", 0.4999, 0.3333, 0.0581], ["Ga", 0.6663, 0.6679, 0.0577], ["Ga", 0.8323, 0.9991, 0.0573], ["Ga", 0.6661, 0.1663, 0.0582], ["Ga", 0.8328, 0.5015, 0.0587], ["Ga", 0.9982, 0.8336, 0.0581], ["Ga", 0.0001, 0.3328, 0.0591], ["N", 0.0, 0.5, 0.0727], ["N", 0.1667, 0.8333, 0.0727], ["N", 0.0, 0.0, 0.0727], ["N", 0.1667, 0.3333, 0.0727], ["N", 0.3333, 0.6667, 0.0727], ["N", 0.3333, 0.1667, 0.0727], ["N", 0.5, 0.5, 0.0727], ["N", 0.6667, 0.8333, 0.0727], ["N", 0.5, 0.0, 0.0727], ["N", 0.6667, 0.3333, 0.0727], ["N", 0.8333, 0.6667, 0.0727], ["N", 0.8333, 0.1667, 0.0727], ["Ga", 0.0, 0.5, 0.1166], ["Ga", 0.1667, 0.8333, 0.1166], ["Ga", 0.0, 0.0, 0.1166], ["Ga", 0.1667, 0.3333, 0.1166], ["Ga", 0.3333, 0.6667, 0.1166], ["Ga", 0.3333, 0.1667, 0.1166], ["Ga", 0.5, 0.5, 0.1166], ["Ga", 0.6667, 0.8333, 0.1166], ["Ga", 0.5, 0.0, 0.1166], ["Ga", 0.6667, 0.3333, 0.1166], ["Ga", 0.8333, 0.6667, 0.1166], ["Ga", 0.8333, 0.1667, 0.1166], ["N", 0.1667, 0.6667, 0.131], ["N", 0.3333, 1.0, 0.131], ["N", 0.1667, 0.1667, 0.131], ["N", 0.3333, 0.5, 0.131], ["N", 0.5, 0.8333, 0.131], ["N", 0.5, 0.3333, 0.131], ["N", 0.6667, 0.6667, 0.131], ["N", 0.8333, 1.0, 0.131], ["N", 0.6667, 0.1667, 0.131], ["N", 0.8333, 0.5, 0.131], ["N", 0.0, 0.8333, 0.131], ["N", 1.0, 0.3333, 0.131], ["Ga", 0.1667, 0.6667, 0.1749], ["Ga", 0.3333, 1.0, 0.1749], ["Ga", 0.1667, 0.1667, 0.1749], ["Ga", 0.3333, 0.5, 0.1749], ["Ga", 0.5, 0.8333, 0.1749], ["Ga", 0.5, 0.3333, 0.1749], ["Ga", 0.6667, 0.6667, 0.1749], ["Ga", 0.8333, 1.0, 0.1749], ["Ga", 0.6667, 0.1667, 0.1749], ["Ga", 0.8333, 0.5, 0.1749], ["Ga", 0.0, 0.8333, 0.1749], ["Ga", 1.0, 0.3333, 0.1749], ["N", 0.0, 0.5, 0.1893], ["N", 0.1667, 0.8333, 0.1893], ["N", 0.0, 0.0, 0.1893], ["N", 0.1667, 0.3333, 0.1893], ["N", 0.3333, 0.6667, 0.1893], ["N", 0.3333, 0.1667, 0.1893], ["N", 0.5, 0.5, 0.1893], ["N", 0.6667, 0.8333, 0.1893], ["N", 0.5, 0.0, 0.1893], ["N", 0.6667, 0.3333, 0.1893], ["N", 0.8333, 0.6667, 0.1893], ["N", 0.8333, 0.1667, 0.1893], ["Ga", 0.0, 0.5, 0.2332], ["Ga", 0.1667, 0.8333, 0.2332], ["Ga", 0.0, 0.0, 0.2332], ["Ga", 0.1667, 0.3333, 0.2332], ["Ga", 0.3333, 0.6667, 0.2332], ["Ga", 0.3333, 0.1667, 0.2332], ["Ga", 0.5, 0.5, 0.2332], ["Ga", 0.6667, 0.8333, 0.2332], ["Ga", 0.5, 0.0, 0.2332], ["Ga", 0.6667, 0.3333, 0.2332], ["Ga", 0.8333, 0.6667, 0.2332], ["Ga", 0.8333, 0.1667, 0.2332], ["N", 0.1667, 0.6667, 0.2475], ["N", 0.3333, 1.0, 0.2475], ["N", 0.1667, 0.1667, 0.2475], ["N", 0.3333, 0.5, 0.2475], ["N", 0.5, 0.8333, 0.2475], ["N", 0.5, 0.3333, 0.2475], ["N", 0.6667, 0.6667, 0.2475], ["N", 0.8333, 1.0, 0.2475], ["N", 0.6667, 0.1667, 0.2475], ["N", 0.8333, 0.5, 0.2475], ["N", 0.0, 0.8333, 0.2475], ["N", 1.0, 0.3333, 0.2475], ["H", 0.3333, 1.0, 0.2704], ["H", 0.1667, 0.1667, 0.2704], ["H", 0.3333, 0.5, 0.2704], ["H", 0.5, 0.8333, 0.2704], ["H", 0.6667, 0.6667, 0.2704], ["H", 0.6667, 0.1667, 0.2704], ["H", 0.8333, 0.5, 0.2704], ["H", 0.0, 0.8333, 0.2704], ["H", 1.0, 0.3333, 0.2704], ["Hf", 0.6978, 0.8596, 0.8049], ["O", 0.6858, 0.3289, 0.9056], ["O", 0.5017, 0.4765, 0.9585], ["N", 0.4878, 0.4893, 0.6778], ["Hf", 0.143, 0.6894, 0.7539], ["Hf", 0.3629, 0.0529, 0.756], ["O", 0.9018, 0.5373, 0.9147], ["O", 0.4949, 0.9891, 0.9581], ["Hf", 0.4979, 0.8328, 0.7493], ["N", 0.3704, 0.1871, 0.6727], ["N", 0.6367, 0.8253, 0.9537], ["O", 0.4766, 0.7299, 0.7873], ["O", 0.1608, 0.1841, 0.7251], ["N", 0.1836, 0.3215, 0.7947], ["Hf", 0.1516, 0.4885, 0.8759], ["O", 0.8985, 0.2975, 0.7916], ["O", 0.2626, 0.0733, 0.7905], ["O", 0.5598, 0.7333, 0.7246], ["N", 0.1744, 0.8338, 0.6685], ["Hf", 0.5638, 0.3104, 0.8698], ["O", 0.8532, 0.2042, 0.96], ["O", 0.2148, 0.6753, 0.9021], ["O", 0.7928, 0.502, 0.785], ["O", 0.7461, 0.4568, 0.8489], ["O", 0.3032, 0.4499, 0.7265], ["O", 0.6822, 0.6803, 0.7832], ["N", 0.8908, 0.0017, 0.8959], ["Hf", 0.6529, 0.6672, 0.6981], ["N", 0.4446, 0.2439, 0.7293], ["Hf", 0.766, 0.1856, 0.7596], ["Hf", 0.7102, 0.0198, 0.8728], ["O", 0.5044, 0.3897, 0.7904], ["O", 0.3348, 0.8548, 0.773], ["N", 0.7215, 0.6471, 0.8987], ["Ta", 0.8348, 0.338, 0.9296], ["O", 0.7034, 0.5479, 0.7303], ["O", 0.6941, 0.8105, 0.6689], ["Hf", 0.7872, 0.8239, 0.9288], ["O", 0.0334, 0.8753, 0.8587], ["N", 0.3288, 0.6081, 0.8497], ["O", 0.4124, 0.1767, 0.8412], ["O", 0.8008, 0.6705, 0.9575], ["O", 0.9308, 0.1887, 0.7352], ["Ta", 0.3284, 0.8573, 0.6904], ["Hf", 0.2005, 0.5181, 0.6961], ["Hf", 0.6201, 0.369, 0.7566], ["O", 0.1142, 0.1038, 0.8292], ["N", 0.1674, 0.3204, 0.6757], ["Hf", 0.1343, 0.3262, 0.7518], ["O", 0.6888, 0.3469, 0.6699], ["O", 0.0511, 0.7872, 0.7759], ["O", 0.9755, 0.6541, 0.7263], ["N", 0.9785, 0.9884, 0.9539], ["O", 0.8509, 0.1486, 0.6705], ["O", 0.4806, 0.3575, 0.907], ["Hf", 0.3354, 0.7326, 0.8168], ["O", 0.0127, 0.9875, 0.6724], ["Hf", 0.3322, 0.2837, 0.8161], ["Hf", 0.9911, 0.1396, 0.6947], ["Hf", 0.5445, 0.1868, 0.6954], ["N", 0.2879, 0.8818, 0.8363], ["Hf", 0.1625, 0.0005, 0.9366], ["O", 0.2996, 0.7183, 0.723], ["O", 0.1235, 0.283, 0.8628], ["O", 0.8927, 0.6807, 0.8265], ["O", 0.9895, 0.3893, 0.844], ["O", 0.4816, 0.9986, 0.723], ["O", 0.6531, 0.7202, 0.839], ["O", 0.9038, 0.9015, 0.7923], ["N", 0.0181, 0.4919, 0.6757], ["Hf", 0.0113, 0.2374, 0.823], ["Hf", 0.6606, 0.5518, 0.8186], ["O", 0.3305, 0.6954, 0.6698], ["Hf", 0.8526, 0.7178, 0.7601], ["Hf", 0.0688, 0.9088, 0.8126], ["Hf", 0.9397, 0.5128, 0.8191], ["O", 0.1579, 0.3178, 0.9591], ["O", 0.8274, 0.0465, 0.8339], ["Hf", 0.8539, 0.4781, 0.6984], ["O", 0.0564, 0.6271, 0.8592], ["N", 0.5621, 0.156, 0.7794], ["Hf", 0.0812, 0.0745, 0.8742], ["O", 0.4858, 0.0026, 0.668], ["O", 0.7836, 0.1603, 0.907], ["O", 0.8528, 0.659, 0.6744], ["O", 0.31, 0.1632, 0.9586], ["O", 0.0597, 0.7918, 0.9091], ["N", 0.4846, 0.4404, 0.8474], ["O", 0.8719, 0.832, 0.724], ["Hf", 0.4703, 0.8369, 0.9333], ["O", 0.6264, 0.1519, 0.8566], ["O", 0.5514, 0.9108, 0.8287], ["Hf", 0.6677, 0.49, 0.9315], ["Hf", 0.4943, 0.6098, 0.8714], ["Ta", 0.343, 0.3123, 0.6985], ["Hf", 0.9729, 0.1653, 0.9301], ["Hf", 0.3271, 0.3592, 0.9326], ["O", 0.3035, 0.6887, 0.9577], ["Hf", 0.0247, 0.8339, 0.6968], ["O", 0.5875, 0.8291, 0.8928], ["O", 0.2113, 0.8987, 0.7238], ["O", 0.7081, 0.3602, 0.9601], ["Ta", 0.2345, 0.8524, 0.8783], ["O", 0.6865, 0.9755, 0.7672], ["O", 0.1605, 0.1828, 0.9135], ["Hf", 0.9004, 0.6683, 0.8755], ["O", 0.0929, 0.4866, 0.7378], ["O", 0.02, 0.3729, 0.9129], ["N", 0.7315, 0.3025, 0.7272], ["O", 0.1579, 0.8406, 0.9615], ["Hf", 0.4903, 0.0601, 0.8231], ["O", 0.3339, 0.5011, 0.9034], ["O", 0.1291, 0.6085, 0.7968], ["Hf", 0.1002, 0.6599, 0.9377], ["O", 0.4044, 0.9254, 0.8976], ["O", 0.9879, 0.4893, 0.9621], ["O", 0.2353, 0.0283, 0.8923]]}, "definitions": "The barrier for holes is the channel's valence edge less the insulator's, and that for electrons is the insulator's conduction edge less the channel's. By our own rule, the glass's valence edge passes over one filled level for every 20 anions, which in oxides usually puts it 0.2 to 0.7 eV under the highest, and with nitrogen can put it further. Its conduction edge passes over up to as many empty levels that are spread over fewer than ten atoms.", "run_times": ["r²SCAN and HSE06 on the channel's crystal (4 atoms): 11 s on 16 vCPUs (Intel Xeon).", "melt, quench and vibrations of the glass with PET-MAD, 6 runs (100 atoms): 793 to 1,960 s each on 4 vCPUs (AMD EPYC, Intel Xeon).", "r²SCAN relaxation of the glass in the DFT code, 6 runs (100 atoms): 188 to 767 s each on 16 vCPUs (AMD EPYC).", "levels of the glass in the DFT code, once with HSE06 and twice with dielectric-dependent PBE0, 6 runs (100 atoms): 461 to 611 s each on 16 vCPUs (AMD EPYC, Intel Xeon).", "melt and quench of the insulator on the channel with PET-MAD, 10 runs (285 atoms): 1,382 to 2,655 s each on 16 vCPUs (AMD EPYC).", "r²SCAN relaxation of the stack in the DFT code, 10 runs (375 atoms): 460 to 937 s each on 16 vCPUs (AMD EPYC, Intel Xeon)."]}